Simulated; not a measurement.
{"formula": "BaCrF4", "space_group": "I4/mcm", "property": "magnetic ordering temperature, exchange couplings and magnons", "method": {"name": "r²SCAN+U (U = 1 eV on Cr) fit to collinear orders' energies, with a classical Monte Carlo", "program": "The DFT code and UppASD 6.0.2", "known_error": "On oxides and fluorides with a U it was mostly too low, and came within a quarter of the measured ordering temperature for 7 of 9 in our first test but only 1 of 11 in a second, where it gave 0.1 to 2 times the measured one, and it was far too high for a ferromagnetic iodide."}, "notes": ["These values belong to the calculated collinear order, which may well not be the real one, and another order would have others.", "The couplings are from the energies of collinear orders, with the relaxed crystal held. 14 runs were made, in cells of up to 24 atoms. The k-meshes have 24 to 75 points.", "The Curie–Weiss temperature is much rougher than an ordering temperature, and can have the wrong sign where couplings compete.", "A coupling's neighbours are the number of such pairs that an atom of its first site has, on average.", "With the same couplings, quantum spins S would have mean-field and Curie–Weiss temperatures (S + 1)/S times as large as these classical ones.", "With a U the couplings and magnons may still be too strong. Classical spins order too low, which can hide that in the temperature.", "The remaining notes are on the crystal's structure and ground state.", "In our tests on five chlorides and bromides, the gap in r²SCAN with a U was up to 1.5 eV too narrow. We have tested no fluoride, whose gap may be several eV too narrow.", "r²SCAN+U can choose the wrong magnetic order, or give one to a crystal that really has none."], "caution": "The crystal's structure or ground state is in some doubt; see the notes after the results.", "structure": {"cell": {"a": 6.016, "c": 11.216}, "sites": [["Ba", "4a", 0, 0, 0.25], ["Cr", "4d", 0, 0.5, 0], ["F", "16l", 0.1654, 0.6654, 0.122]], "relaxed_in": "r²SCAN+U (U = 1 eV on Cr)", "starting_structure": "a guess, made by putting other elements into another crystal's structure, and relaxing or resizing it with learned potentials"}, "values": {"curie_temperature_K": 0.71, "mean_field_temperature_K": 1.2, "curie_weiss_temperature_K": 1.2, "model_keeps_the_order": true, "magnon_bandwidth_meV": 0.36, "spin_wave_stiffness_meV_Å2": 0.36, "exchange_stiffness_pJ_per_m": 0.01, "mean_spins_with_what_they_induce_μB": {"Cr": 4.0}, "chief_couplings": [{"pair": "Cr–Cr", "distance_Å": 4.25, "neighbours": 4, "J_meV": 0.08}, {"pair": "Cr–Cr", "distance_Å": 5.61, "neighbours": 2, "J_meV": 0.02}, {"pair": "Cr–Cr", "distance_Å": 6.02, "neighbours": 4, "J_meV": -0.01}, {"pair": "Cr–Cr", "distance_Å": 7.04, "neighbours": 4, "J_meV": 0.01}, {"pair": "Cr–Cr", "distance_Å": 7.04, "neighbours": 4, "J_meV": 0.0}, {"pair": "Cr–Cr", "distance_Å": 8.22, "neighbours": 8, "J_meV": 0.0}, {"pair": "Cr–Cr", "distance_Å": 8.51, "neighbours": 2, "J_meV": -0.01}]}, "ground_state": {"method": "r²SCAN+U", "program": "dft", "energy_above_hull_meV_per_atom": 50, "magnetic_order": "ferromagnetic", "kind_of_order_is_decided_in_this_method": false}, "notes_on_the_results": {"notes": ["They are fitted to E = −Σ J e·e over pairs of unit vectors, so a positive J favours parallel spins. There are 7 couplings, out to 8.5 Å, which take in those of longer bonds. The fit has no separate term for one bond within that reach, at 8.51 Å, so its coupling is either missing or taken in by others. The fit misses the energies by 0.00 meV per spin, where those energies span 0.36 meV per spin.", "All of one atom's couplings add up to: Cr +0.30 meV.", "In the model this order is stable against every small turn, so no spiral, canting or other order lies lower.", "The magnons are from linear spin-wave theory without anisotropy. Their stiffness is the geometric mean of three principal values that run from 0.33 to 0.41 meV Å².", "The remaining notes are on the crystal's structure and ground state.", "The lowest calculated mixture of competing phases rests on the fitted energy of Cr, with which that metal's compounds are usually off by 0.1 eV for each of its atoms, and seldom by over 0.3. Alloys and other metal-rich compounds of Cr are left out in r²SCAN+U, and one of them might lower the mixture.", "The magnetic order is undecided, since the lowest states are too close to rank with confidence.", "The gap depends on the order: in r²SCAN+U and on the same k-points, another state, with opposed spins and no net moment, has a gap that is 0.21 eV wider."]}, "run_times": {"this_property": ["r²SCAN+U single point, 13 runs (spin-polarised): from 11 s (12 atoms, 75 k-points) to 37 s (24 atoms, 36 k-points) on 4 vCPUs (AMD EPYC), summing to 5.5 min.", "r²SCAN+U single point (24 atoms, 24 k-points, spin-polarised): 18 s on 16 vCPUs (AMD EPYC).", "UppASD, classical Heisenberg Monte Carlo temperature scan with the model's ground state and spin waves (2 spins and 28 couplings per cell, supercells of some thousands of spins): 44 s on 16 vCPUs (AMD EPYC).", "Together these used 39 vCPU-minutes."]}}